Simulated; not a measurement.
{"material": "amorphous SiO₂/largely crystalline HfO₂ with an oxide layer of 50% Ge and 50% Pm", "family": "dipole layers between amorphous silica and largely crystalline hafnia", "design": {"dopant": "Pm", "codopant": "Ge", "share": 50}, "added_cations_1e14_per_cm2": {"Ge": 3.63, "Pm": 3.63}, "method": "Learned potentials made this structure. NEP89 quenched the two films, and PET-MAD relaxed them, and then, with every mass set to 25 u, melted the middle of the stack at 5000 K, held it at 3200 K for 4.5 ps, cooled it to 1400 K in 9 ps and then to 100 K, and relaxed it. r²SCAN in our DFT code at 500 eV (PAW, Γ point, dipole correction) then relaxed it for up to 12 steps, towards 0.12 eV/Å. Atoms tagged 0 stayed where the potentials put them, and those tagged 2 moved as one body. The undoped stacks' and crystalline oxides' values were calculated beforehand in our DFT code, with the same PAW files. A threshold shift is the vacuum step of a blank, which is the same stack with a layer of HfO₂, less this stack's. The learned potential is poor for open 4f shells, so it melted La in place of Pm, and only the DFT relaxation tells the two apart. There Pm is trivalent, with its 4f electrons held in the core, so their levels are left out of the gap.", "check_against_measurements": "This method missed its check: for six elements, differences between mean shifts were 0.32 V off, where 0.25 was allowed and predicting no change gives 0.44. That supports a large change's direction, and not its size. The other quantities are unchecked. No measured shift was compared for Ge. No measured shift was compared for Pm.", "limits": "There is no silicon channel, gate metal or fixed charge, and the layer was put at the interface by hand. The potentials have no explicit long-range electrostatics. PET-MAD's energies favour large dipoles more than r²SCAN's do, so it probably exaggerates differences between layers. The slab's free faces can set its gap. The melt's height is fixed by an assumed volume for each oxide, which the added thickness mostly repeats.", "note": "This is one small glass. Its step scatters from glass to glass by 0.6 to 1.2 V, depending on the layer, so only the mean of many is a prediction. A state's shares are as our DFT code divides it among the atoms, and another division would give other shares.", "caution": "Some of these results are doubtful; see the notes after them.", "zero_of_the_shifts": "The blank only adds HfO₂ to HfO₂, which should shift nothing, yet its vacuum step lies 0.26 ± 0.05 V from that of the stack with no layer, for an unknown cause. So the zero of these shifts is unsure by about that much, and those from the blank were mostly more negative than the measured ones. This layer's mean shift is negative from the blank and positive from the stack with no layer, so the calculation doesn't show which way it moves a threshold.", "threshold_shift_of_all_cells_V": {"mean": -0.233, "standard_error": 0.072, "cells": 126, "mean_from_the_stack_with_no_layer": 0.036}, "r2SCAN": {"vacuum_step_hafnia_less_silica_eV": -0.628, "slab_gap_eV": 4.448, "highest_filled_state_shares": {"O": 0.96, "Si": 0.0, "Hf": 0.04, "Pm": 0.0, "Ge": 0.0}, "lowest_empty_state_shares": {"O": 0.6, "Si": 0.03, "Hf": 0.19, "Pm": 0.07, "Ge": 0.11}, "threshold_shift_V": -0.892, "largest_force_left_eV_per_angstrom": 0.081, "dopants": {"Ge": {"effective_coordination_number": 3.91, "oxygen_bond_angstrom": 1.761, "share_of_its_oxygens_on_Si": 0.06, "share_of_its_oxygens_on_Hf": 0.62}, "Pm": {"effective_coordination_number": 5.63, "oxygen_bond_angstrom": 2.407, "share_of_its_oxygens_on_Si": 0.18, "share_of_its_oxygens_on_Hf": 0.59}}, "Si_O_Si_bridges": 47, "oxygens_on_one_Si": 2, "O_O_bonds": 0}, "structure_from_the_learned_potentials": {"cell_angstrom": [10.5, 10.5, 29.0], "elements": "O Si O Si O O O Si O O Si Si O O Si Si O Si O Si O O O O O O Si O O Si Si O Si O O O O O O O O O Si O Si Si Si Si O O O O O O O O Si Si O O O O Si Si O O Si O O O O Si O O Hf O Hf O O O O O O O Hf Hf O Hf O O O O O O O O O O O Hf O Hf O O O Hf Hf O Hf O Hf O O O O Hf O O O O O Hf Hf Hf O Hf O Hf O O O O O Hf Hf O Hf Hf Hf O Hf O Hf O O O O O Pm O O Pm Ge Ge Ge Pm O O O O Pm O O O Ge O", "tags": "1001101011100111000101100011100111001000000110010111100010001011001111101211211111111112221221112222222121112221222121212221111122212112222111221111111111111111111111", "positions_angstrom": [[6.141, 1.061, 12.112], [8.084, 5.656, 6.454], [2.458, 1.23, 7.65], [0.737, 1.681, 11.706], [4.082, 6.092, 9.763], [4.621, 7.228, 5.359], [2.561, 3.125, 9.682], [8.967, 0.831, 7.038], [4.031, 7.281, 12.064], [5.789, 8.036, 10.214], [3.036, 3.392, 11.21], [7.81, 8.662, 6.655], [7.625, 8.585, 8.288], [8.539, 6.739, 10.687], [3.145, 6.363, 11.058], [6.582, 9.16, 9.378], [8.011, 5.58, 8.082], [2.859, 3.557, 5.621], [8.404, 7.239, 6.127], [8.096, 6.334, 12.249], [5.014, 1.647, 7.097], [8.947, 5.862, 15.955], [9.92, 2.606, 11.668], [6.356, 9.006, 6.023], [0.539, 3.223, 7.818], [4.599, 8.04, 7.822], [5.985, 2.368, 11.156], [9.25, 4.371, 9.952], [8.534, 7.185, 13.568], [5.016, 5.669, 5.773], [3.93, 6.607, 8.248], [7.403, 9.995, 10.506], [1.236, 7.388, 9.075], [2.77, 4.923, 11.66], [9.648, 1.973, 6.09], [4.716, 5.544, 7.351], [0.973, 0.937, 10.266], [10.43, 6.488, 8.806], [6.643, 5.344, 5.689], [5.637, 10.237, 8.612], [2.336, 6.854, 8.006], [2.965, 3.714, 7.232], [6.07, 1.26, 8.244], [7.314, 3.23, 11.407], [5.58, 7.664, 11.786], [10.417, 3.417, 6.3], [4.815, 8.59, 6.293], [9.971, 9.747, 12.542], [9.85, 0.458, 8.333], [10.01, 9.494, 10.92], [8.414, 10.219, 12.904], [2.096, 2.435, 12.12], [1.802, 7.138, 10.593], [3.967, 4.629, 5.026], [7.546, 1.38, 7.596], [0.984, 8.976, 8.898], [7.017, 10.203, 12.073], [3.644, 0.997, 6.508], [3.87, 9.921, 6.078], [9.304, 4.615, 6.069], [4.592, 3.089, 11.52], [1.226, 3.705, 5.317], [9.025, 5.86, 9.354], [8.84, 3.736, 11.374], [8.76, 9.914, 6.25], [3.258, 1.998, 5.261], [0.152, 10.21, 9.558], [6.077, 8.98, 12.605], [5.93, 2.14, 9.564], [8.827, 4.904, 12.506], [0.376, 0.598, 12.853], [2.073, 2.758, 8.185], [8.31, 1.549, 16.177], [3.179, 9.114, 22.152], [10.111, 6.33, 19.864], [10.14, 10.278, 18.019], [1.426, 8.0, 22.438], [10.144, 7.771, 18.429], [1.415, 10.49, 19.919], [2.805, 7.187, 14.875], [3.101, 7.799, 18.447], [8.381, 7.75, 20.267], [4.936, 2.455, 20.33], [3.366, 5.04, 18.3], [3.146, 1.113, 19.784], [4.909, 3.815, 18.821], [8.464, 8.628, 16.186], [10.177, 0.087, 23.541], [8.426, 4.185, 23.967], [4.924, 4.184, 23.974], [4.936, 10.477, 19.868], [8.428, 1.379, 23.916], [1.429, 9.439, 23.964], [4.961, 5.199, 20.273], [6.634, 7.809, 18.345], [4.898, 7.763, 20.251], [10.176, 9.115, 22.151], [8.425, 9.437, 23.966], [4.926, 6.628, 23.917], [3.178, 5.334, 23.543], [10.174, 1.338, 21.956], [3.179, 0.084, 23.543], [1.424, 6.629, 23.909], [8.398, 2.387, 20.269], [1.422, 1.38, 23.913], [10.152, 1.222, 19.722], [3.169, 6.388, 19.911], [1.359, 1.945, 15.713], [6.677, 0.085, 23.543], [3.179, 3.865, 22.152], [8.425, 2.749, 22.441], [8.415, 10.407, 19.865], [6.673, 3.866, 22.153], [3.178, 1.338, 21.961], [4.927, 9.436, 23.97], [1.424, 3.928, 18.52], [6.671, 6.588, 21.961], [1.332, 8.738, 16.466], [6.674, 9.116, 22.151], [1.524, 2.503, 20.241], [10.176, 6.587, 21.956], [8.425, 8.0, 22.44], [6.675, 5.334, 23.545], [1.337, 8.957, 18.575], [8.306, 5.258, 19.757], [8.434, 8.906, 18.449], [10.34, 5.124, 18.291], [4.874, 8.952, 18.482], [1.429, 4.187, 23.966], [3.178, 6.588, 21.959], [4.93, 1.379, 23.919], [3.286, 2.474, 18.177], [8.428, 6.626, 23.91], [3.371, 1.367, 16.27], [6.654, 6.368, 19.819], [10.178, 3.863, 22.151], [4.926, 7.998, 22.442], [1.428, 2.749, 22.439], [10.178, 5.335, 23.54], [1.082, 4.487, 13.929], [6.765, 1.11, 19.891], [3.16, 10.422, 17.943], [4.926, 2.748, 22.443], [6.675, 1.34, 21.959], [6.716, 10.3, 17.953], [1.481, 5.224, 20.101], [6.21, 5.088, 17.978], [3.576, 3.299, 15.385], [8.499, 4.046, 17.641], [1.513, 4.698, 16.526], [4.518, 8.478, 16.471], [10.267, 0.059, 15.627], [7.914, 7.151, 15.344], [1.82, 3.596, 15.194], [6.767, 1.163, 16.806], [4.413, 5.943, 16.08], [6.478, 2.368, 18.185], [6.472, 6.372, 12.186], [5.315, 1.186, 15.917], [10.389, 2.536, 18.247], [0.462, 6.505, 14.806], [2.9, 10.35, 15.033], [0.04, 8.8, 13.695], [1.399, 7.748, 20.309], [2.956, 8.744, 15.679], [6.296, 6.602, 15.244]]}, "structure_after_r2SCAN": {"cell_angstrom": [10.5, 10.5, 29.0], "elements": "O Si O Si O O O Si O O Si Si O O Si Si O Si O Si O O O O O O Si O O Si Si O Si O O O O O O O O O Si O Si Si Si Si O O O O O O O O Si Si O O O O Si Si O O Si O O O O Si O O Hf O Hf O O O O O O O Hf Hf O Hf O O O O O O O O O O O Hf O Hf O O O Hf Hf O Hf O Hf O O O O Hf O O O O O Hf Hf Hf O Hf O Hf O O O O O Hf Hf O Hf Hf Hf O Hf O Hf O O O O O Pm O O Pm Ge Ge Ge Pm O O O O Pm O O O Ge O", "tags": "1001101011100111000101100011100111001000000110010111100010001011001111101211211111111112221221112222222121112221222121212221111122212112222111221111111111111111111111", "positions_angstrom": [[6.105, 1.039, 12.109], [8.084, 5.656, 6.454], [2.458, 1.23, 7.65], [0.715, 1.674, 11.676], [4.072, 6.095, 9.76], [4.621, 7.228, 5.359], [2.551, 3.13, 9.681], [8.967, 0.831, 7.038], [3.991, 7.319, 12.05], [5.734, 8.073, 10.189], [3.032, 3.389, 11.213], [7.81, 8.662, 6.655], [7.625, 8.585, 8.288], [8.504, 6.75, 10.6], [3.132, 6.364, 11.057], [6.577, 9.164, 9.374], [8.011, 5.58, 8.082], [2.859, 3.557, 5.621], [8.404, 7.239, 6.127], [8.004, 6.327, 12.116], [5.014, 1.647, 7.097], [8.595, 6.019, 15.713], [9.899, 2.595, 11.656], [6.356, 9.006, 6.023], [0.539, 3.223, 7.818], [4.599, 8.04, 7.822], [5.967, 2.343, 11.152], [9.262, 4.364, 9.939], [8.409, 7.278, 13.356], [5.016, 5.669, 5.773], [3.93, 6.607, 8.248], [7.391, 9.996, 10.502], [1.233, 7.387, 9.071], [2.813, 4.92, 11.67], [9.648, 1.973, 6.09], [4.716, 5.544, 7.351], [0.978, 0.934, 10.241], [10.43, 6.488, 8.806], [6.643, 5.344, 5.689], [5.637, 10.237, 8.612], [2.336, 6.854, 8.006], [2.965, 3.714, 7.232], [6.07, 1.26, 8.244], [7.317, 3.171, 11.36], [5.542, 7.669, 11.752], [10.417, 3.417, 6.3], [4.815, 8.59, 6.293], [9.932, 9.708, 12.427], [9.85, 0.458, 8.333], [9.94, 9.49, 10.82], [8.41, 10.246, 12.871], [2.06, 2.444, 12.11], [1.783, 7.12, 10.585], [3.967, 4.629, 5.026], [7.546, 1.38, 7.596], [0.984, 8.976, 8.898], [6.996, 10.197, 12.065], [3.644, 0.997, 6.508], [3.87, 9.921, 6.078], [9.304, 4.615, 6.069], [4.577, 3.06, 11.522], [1.226, 3.705, 5.317], [9.032, 5.845, 9.332], [8.821, 3.727, 11.353], [8.76, 9.914, 6.25], [3.258, 1.998, 5.261], [0.155, 10.213, 9.529], [6.085, 8.954, 12.588], [5.892, 2.131, 9.558], [8.706, 4.912, 12.452], [0.334, 0.554, 12.773], [2.073, 2.758, 8.185], [8.093, 1.702, 15.689], [2.911, 9.347, 21.638], [9.862, 6.574, 19.364], [9.854, 10.531, 17.567], [1.159, 8.233, 21.924], [9.885, 8.012, 17.926], [1.177, 10.749, 19.408], [2.439, 7.284, 14.565], [2.811, 8.097, 18.012], [8.112, 7.978, 19.761], [4.672, 2.705, 19.805], [3.129, 5.334, 17.734], [2.905, 1.368, 19.266], [4.638, 4.067, 18.291], [8.206, 8.842, 15.788], [9.91, 0.32, 23.026], [8.158, 4.418, 23.452], [4.657, 4.417, 23.46], [4.676, 10.716, 19.378], [8.161, 1.612, 23.401], [1.161, 9.672, 23.45], [4.684, 5.426, 19.754], [6.371, 8.042, 17.841], [4.648, 7.995, 19.739], [9.908, 9.348, 21.637], [8.158, 9.67, 23.452], [4.659, 6.86, 23.403], [2.91, 5.567, 23.028], [9.906, 1.57, 21.442], [2.911, 0.317, 23.029], [1.156, 6.862, 23.395], [8.127, 2.645, 19.742], [1.155, 1.613, 23.399], [9.874, 1.463, 19.223], [2.904, 6.629, 19.399], [1.121, 2.079, 15.211], [6.409, 0.318, 23.029], [2.912, 4.098, 21.638], [8.157, 2.982, 21.926], [8.126, 10.65, 19.386], [6.405, 4.099, 21.639], [2.911, 1.571, 21.446], [4.66, 9.668, 23.456], [1.151, 4.144, 18.037], [6.404, 6.821, 21.447], [1.089, 9.09, 16.034], [6.407, 9.349, 21.636], [1.257, 2.745, 19.73], [9.909, 6.82, 21.442], [8.158, 8.233, 21.926], [6.408, 5.567, 23.03], [1.058, 9.207, 18.111], [8.031, 5.5, 19.264], [8.16, 9.138, 17.982], [10.083, 5.351, 17.834], [4.612, 9.188, 17.981], [1.162, 4.42, 23.452], [2.91, 6.821, 21.445], [4.662, 1.611, 23.405], [3.021, 2.733, 17.661], [8.16, 6.859, 23.396], [3.137, 1.552, 15.746], [6.375, 6.602, 19.307], [9.91, 4.096, 21.637], [4.659, 8.231, 21.928], [1.161, 2.982, 21.925], [9.91, 5.568, 23.026], [0.737, 4.693, 13.509], [6.489, 1.35, 19.384], [2.977, 10.697, 17.422], [4.658, 2.98, 21.929], [6.408, 1.573, 21.445], [6.432, 10.542, 17.447], [1.252, 5.456, 19.6], [5.958, 5.314, 17.462], [3.297, 3.555, 14.897], [8.218, 4.273, 17.31], [1.186, 4.836, 16.056], [4.221, 8.58, 16.012], [9.95, 0.273, 15.272], [7.624, 7.328, 15.054], [1.538, 3.763, 14.708], [6.526, 1.407, 16.305], [4.137, 6.136, 15.608], [6.256, 2.619, 17.669], [6.388, 6.314, 12.009], [5.094, 1.504, 15.393], [10.093, 2.776, 17.752], [0.157, 6.584, 14.611], [2.826, 10.497, 14.51], [-0.003, 8.724, 13.518], [1.105, 7.972, 19.817], [2.673, 8.917, 15.202], [6.015, 6.831, 14.783]]}, "notes_on_the_results": {"known_limit": "Where our DFT code holds a lanthanide's 4f shell in the core, it uses pslibrary's PAW files with an added f projector. That projector was set by agreement with VASP, so a repeat in VASP isn't wholly independent. "}, "run_times": ["melt and quench of 2 cells with the learned potential PET-MAD, 64 runs (166 atoms): 2,229 to 7,440 s each on 4 vCPUs (AMD EPYC, Intel Xeon).", "r²SCAN relaxation in our DFT code, 127 runs (166 atoms): 146 to 2,264 s each on 16 vCPUs (AMD EPYC, Intel Xeon).", "HSE06 single point in our DFT code, 4 runs (166 atoms): 524 to 1,050 s each on 16 vCPUs (AMD EPYC, Intel Xeon)."]}